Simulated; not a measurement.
{"formula": "PbZrO3", "space_group": "Amm2", "property": "effective masses", "method": {"name": "r²SCAN without spin–orbit coupling or phonons, as the bare bands' conductivity masses, averaged over each edge's carriers at 300 K", "program": "The DFT code and BoltzTraP2 26.3.1", "known_error": "Without spin–orbit coupling, masses in compounds of Tl, Pb, Bi, Po or At can be far off, and in our tests on two lead chalcogenides were about four times the measured ones or more."}, "notes": ["A carrier's mass is the harmonic mean over directions.", "The distance to the next band is the least at one k-point, among the states within 0.1 eV of the edge.", "Spin–orbit coupling on its heavy atoms can change the masses markedly.", "Coordinates of k are in the reciprocal axes of the conventional cell.", "The remaining notes are on the crystal's structure and ground state.", "A real form can lie above another if it is made at high pressure or temperature. DFT can also misrank two forms, as r²SCAN puts rutile above anatase, and hcp Co above bcc.", "The gap in r²SCAN is typically 20 to 30% too narrow, by our tests.", "With spin–orbit coupling a gap in r²SCAN is usually too narrow, so it needn't be nearer the real one than the gap without."], "caution": "The crystal's structure or ground state is in some doubt; see the notes after the results.", "structure": {"cell": {"a": 4.134, "b": 5.894, "c": 6.024}, "sites": [["Pb", "2a", 0, 0, 0], ["Zr", "2b", 0.5, 0, 0.4408], ["O", "2a", 0, 0, 0.3889], ["O", "4e", 0.5, 0.2342, 0.1517]], "relaxed_in": "r²SCAN", "starting_structure": "a calculated one from the Materials Project"}, "values": {"electron_mass_mₑ": 0.37, "electron_masses_by_direction_mₑ": {"along b": 0.34, "along c": 0.35, "along a": 0.43}, "electron_density_of_states_mass_mₑ": 0.59, "effective_density_of_conduction_states_at_300_K_per_cm3": 1.1e+19, "conduction_bottom_at": "zone-boundary point k = (0, 0.5, 0.5)", "distance_to_the_next_conduction_band_eV": 1.06, "hole_mass_mₑ": 0.66, "hole_masses_by_direction_mₑ": {"along a": 0.4, "along c": 0.96, "along b": 1.0}, "hole_density_of_states_mass_mₑ": 0.7, "effective_density_of_valence_states_at_300_K_per_cm3": 1.5e+19, "valence_top_at": "zone-boundary point k = (0.5, 0, 0)", "distance_to_the_next_valence_band_eV": 0.75}, "ground_state": {"method": "r²SCAN", "program": "dft", "energy_above_hull_meV_per_atom": 41, "magnetic_order": "none"}, "notes_on_the_results": {"notes": ["The remaining notes are on the crystal's structure and ground state.", "Another structure of this formula, a measured one (COD 2003071) in space group Pbam, lies 7 meV per atom below the crystal."]}, "run_times": {"this_property": ["r²SCAN single point with band energies, 5 runs (5 atoms, 128 k-points): from 6 s (bands at 124 k-points) to 17 s (bands at 320 k-points) on 4 vCPUs, summing to 58 s.", "BoltzTraP2, band interpolation and Boltzmann transport (5 atoms, 3 bands, 586 irreducible k-points): 8 s on 4 vCPUs (Intel Xeon).", "Together these used 4.4 vCPU-minutes."]}}